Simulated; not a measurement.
{"formula": "BaCrCl4", "space_group": "C2/m", "property": "refractive index and optical absorption", "method": {"name": "r²SCAN+U+rVV10 by independent particles, moved to HSE06's gap, without excitons, local fields, phonons or spin–orbit coupling", "program": "dft", "known_error": "We have no test on magnets, and in our tests on 54 other crystals with direct gaps over 1.2 eV, it missed the refractive index measured below the gap by 3% on average."}, "notes": ["In a magnet one shift for all transitions is crude, and those within an ion's own shell, which colour many such crystals, are missing.", "The onsets share the error of HSE06's gap. In our tests on 44 magnetic insulators of 3d metals, HSE06 missed the measured gap, mostly an edge of absorption, by 0.7 eV on average, and was usually too wide.", "The remaining notes are on the crystal's structure and ground state.", "In our tests on five chlorides and bromides, the gap in r²SCAN with a U was up to 1.5 eV too narrow.", "r²SCAN+U+rVV10 can choose the wrong magnetic order, or give one to a crystal that really has none."], "caution": "Some of these results are doubtful; see the notes after them.", "structure": {"cell": {"a": 7.501, "b": 7.003, "c": 6.826, "beta": 106.29}, "sites": [["Ba", "2a", 0, 0, 0], ["Cr", "2d", 0, 0.5, 0.5], ["Cl", "8j", 0.1691, 0.2615, 0.7237]], "relaxed_in": "r²SCAN+U+rVV10 (U = 1 eV on Cr)", "starting_structure": "a calculated one from the Alexandria database"}, "values": {"refractive_index_at_long_wavelengths": 1.71, "electronic_permittivity": 2.92, "refractive_index_at_589_nm": 1.73, "refractive_index_at_589_nm_by_polarisation": {"at 30° from a": 1.68, "along b": 1.75, "at 47° from c": 1.77}, "birefringence_at_long_wavelengths": 0.084, "birefringence_at_589_nm": 0.091, "abbe_number": 45, "onset_of_direct_absorption_at_1_per_μm_eV": 4.52, "onset_above_band_gap_eV": 0.18, "onset_of_direct_absorption_at_10_per_μm_eV": 6.03, "direct_absorption_at_589_nm_per_μm": 0, "efficiency_of_an_ideal_solar_cell_0.5_μm_thick_by_direct_absorption_percent": 0.0}, "ground_state": {"method": "r²SCAN+U+rVV10", "program": "dft", "energy_above_hull_meV_per_atom": 57, "magnetic_order": "antiferromagnetic"}, "notes_on_the_results": {"notes": ["Every transition is moved up by 1.63 eV, which makes the least direct gap 4.35 eV, as in HSE06. That is also its band gap, to within 0.02 eV.", "The transition across r²SCAN+U+rVV10's least direct gap is forbidden or nearly so: its Kane energy 2|p|²/m is under 0.01 eV. The first transition at that point whose mean Kane energy is 1 eV or more lies 2.89 eV higher.", "Some polarisation reaches 1 per μm at 4.49 eV, but from 4.85 to 5.76 eV none does, and only at 6.06 eV do they all. The first polarisation lies at 30° from c and the last at 32° from a, 72° apart. In between, the strongest absorption falls back to 0.00 per μm, at 5.40 eV.", "Up to 11 eV, the mean ε₂, smoothed by 0.1 eV, has peaks of 0.96 at 6.7 eV, 2.8 at 7.9 eV and 4.2 at 9.8 eV.", "A weaker band lies below the main absorption, and the onset at 1 per μm may be either's."]}, "run_times": {"this_property": ["HSE06 single point with band energies (12 atoms, 3×3×3 k-mesh, bands at 6 k-points, spin-polarised): 39 s on 16 vCPUs (Intel Xeon).", "r²SCAN+U+rVV10 single point with independent-particle optics (12 atoms, 120 k-points, 60-point k-mesh for the optics, 134 bands, k·p interpolation between the k-points, spin-polarised): 65 s on 16 vCPUs (Intel Xeon).", "r²SCAN+U+rVV10 single point with independent-particle optics (12 atoms, 120 k-points, 1 k-point for the optics, 47 empty bands, spin-polarised): 36 s on 16 vCPUs (Intel Xeon).", "Together these used 37 vCPU-minutes."]}}